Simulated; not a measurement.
{"formula": "Ca2Pt8Si", "space_group": "Amm2", "property": "electric field gradients and quadrupole couplings", "method": {"name": "r²SCAN", "program": "our DFT code", "known_error": "These runs use's own PAW data, which differ from the ground state's."}, "notes": ["The gradients are for atoms at rest. Vzz is the tensor's principal value of largest size. A coupling is the size of eQVzz/h, for the isotope's tabulated quadrupole moment Q (Stone, IAEA, INDC(NDS)-0833, 2021). A site's number counts its element's sites in the structure's order.", "Spin–orbit coupling is left out, which can move the gradients at and beside Pt. In our tests it moved some heavy elements' by next to nothing, and Bi's in Bi₂Se₃ by over half."], "caution": "Some of these results are doubtful; see the notes after them.", "values": {"sites": {"Ca": {"Vzz_1e21_V_per_m2": 1.12, "asymmetry": 0.55, "isotope": "43Ca", "quadrupole_coupling_size_MHz": 1.11, "highest_NQR_line_MHz": 0.23}, "Pt1": {"Vzz_1e21_V_per_m2": -15.7, "asymmetry": 0.68, "Vzz_axis": "along a"}, "Pt2": {"Vzz_1e21_V_per_m2": -18.8, "asymmetry": 0.72, "Vzz_axis": "along c (towards a neighbouring Si)"}, "Pt3": {"Vzz_1e21_V_per_m2": -20.0, "asymmetry": 0.26, "Vzz_axis": "along a"}, "Pt4": {"Vzz_1e21_V_per_m2": -12.8, "asymmetry": 0.81, "Vzz_axis": "along b"}, "Pt5": {"Vzz_1e21_V_per_m2": -16.5, "asymmetry": 0.95, "Vzz_axis": "at 53° to its shortest bond (to Pt)"}, "Si": {"Vzz_1e21_V_per_m2": -4.05, "asymmetry": 0.71}}}, "structure": {"cell": {"a": 4.231, "b": 17.446, "c": 5.41}, "sites": [["Ca", "4d", 0, 0.1209, 0], ["Pt", "2a", 0, 0, 0.4911], ["Pt", "2b", 0.5, 0, 0.8518], ["Pt", "4d", 0, 0.2008, 0.503], ["Pt", "4e", 0.5, 0.1106, 0.4983], ["Pt", "4e", 0.5, 0.2495, 0.2523], ["Si", "2b", 0.5, 0, 0.2635]], "relaxed_in": "r²SCAN", "starting_structure": "a calculated one, made by putting other elements into a structure from the Materials Project or the Crystallography Open Database and relaxing it with the learned potential PET-OMat"}, "ground_state": {"method": "r²SCAN", "program": "our DFT code", "energy_above_hull_meV_per_atom": 32, "magnetic_order": "none"}, "repeats": [{"of": "a calculation of field gradients", "report": ["Electric field gradients at Pt, by VASP in r²SCAN, for the crystal at rest. Vzz is the tensor's principal value of largest size, in 10²¹ V/m², and η its asymmetry. Every atom is held where it was in our DFT code's calculation of the field gradients.", "Pt1: Vzz = −26.4 along a and η = 0.51.", "Pt2: Vzz = −31.8 along c (towards a neighbouring Si) and η = 0.48.", "Pt3: Vzz = −33.4 along a and η = 0.15.", "Pt4: Vzz = −21.6 along b and η = 0.87.", "Pt5: Vzz = +26.8 at 89° to its shortest bond (to Pt) and η = 0.89.", "Of these sites Pt3 counts, since its gradient is the largest.", "Vzz at other sites: Ca +1.10, Si −4.10.", "Spin–orbit coupling is left out, which can move the gradients at and beside Pt.", "The number of sites follows from the structure, which the repeat holds, so it isn't checked.", "In our repeats of about 150 crystals, VASP's gradients of over 10²¹ V/m² at Os to Hg differed in size from those of our DFT code by a median 19%, and were the larger four times in five."]}], "notes_on_the_results": {"notes": ["By Löwdin's projections in our DFT code, Pt2's d orbitals hold 9.12 electrons, and dxy + dx²−y² − (dxz + dyz)/2 − dz² is +0.24, with z along the axis of Vzz; Pt3's d orbitals hold 9.01 electrons, and dxy + dx²−y² − (dxz + dyz)/2 − dz² is +0.26, with z along the axis of Vzz; Pt5's d orbitals hold 8.97 electrons, and dxy + dx²−y² − (dxz + dyz)/2 − dz² is +0.15, with z along the axis of Vzz. These counts move charge from anions to cations, so they compare only between sites with like neighbours, and to about 0.03 electron. A positive imbalance makes Vzz more positive, but uneven p orbitals, which aren't counted, often outweigh it.", "The gradient at Pt1, Pt2, Pt3, Pt4 and Pt5 is what is left of large parts that cancel.", "At Ca and Si, a coarser mesh of k-points may change the gradient by up to a quarter, or by 0.04 × 10²¹ V/m² where it is small.", "We haven't compared a gradient at Pt1, Pt2, Pt3, Pt4 and Pt5 with measurement, so the known error doesn't cover it.", "Where the asymmetry is near 1, Vzz's sign and axis say little."]}, "run_times": {"this_property": ["Our DFT code, r²SCAN single point with electric field gradients (11 atoms, 960 k-points): 96 s on 4 vCPUs (Intel Xeon).", "Our DFT code, r²SCAN single point with electric field gradients on a coarser k-mesh as a check (11 atoms, 432 k-points): 89 s on 4 vCPUs (Intel Xeon).", "Our DFT code, r²SCAN single point (11 atoms, 432 k-points): 77 s on 4 vCPUs (AMD EPYC).", "Together these used 17 vCPU-minutes."]}}